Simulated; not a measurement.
{"step": "MoO2Br* → MoOBr* + O*", "face": "Mo(110)", "about": "Part of a network of reactions for the thermal atomic layer deposition of Mo on itself. The slab was cut from the crystal at rev-vdW-DF2's lattice (a = 3.149 Å), and is 6.7 Å thick, with its lowest 50% of atoms held. In rev-vdW-DF2's tests of this slab with Cl, CO and an adatom, a finer k-mesh than the energies' moved an energy of adsorption by up to 0.03 eV (1.5%), a wider cell (where the site was the same) by 0.02 eV (0.8%), and more held layers by 0.02 eV (0.9%), where the percentages are of those energies' mean size. ", "method": "Plane-wave PAW DFT in our DFT code. rev-vdW-DF2 made the structures and vibrations, from starts that learned potentials proposed, and r²SCAN+rVV10, optB88-vdW and RPBE are single points on those structures. optB88-vdW is close kin to rev-vdW-DF2, so their agreement shows little, and RPBE has no dispersion, so it binds large fragments too weakly. A star marks what is adsorbed. Each fragment is alone in its cell on a clean face, where a film that grows is crowded and rough. Energies are electronic, with no zero-point energy unless they say so. The slab is Mo64, with its lowest 32 atoms held, in a cell of 1.12 nm² by 22.5 Å, with a dipole correction. Its k-mesh is 2×2 shifted for structures and 3×3 for energies, which are extrapolated from a Gaussian smearing of 0.2 eV. Each energy had a search for lower electronic states. rev-vdW-DF2's also tested for a magnet, and the other methods have spin only where it found one. Wavenumbers are with the slab held still, so by the reduced mass the stretch of a bond to one of its atoms is too low, by up to about half where that atom is much the lighter. Reactants and products are each at their lowest found, and apart, from runs that aren't among those timed here. Atoms count as bonded within 1.22 times the sum of their covalent radii plus 0.1 Å, and hollows of different stacking aren't told apart.", "search": "The learned potential PET-MAD began 18 scans and 40 guesses with the bonds half made, and refined the lowest, which it also tried at 24 other places. Another learned potential climbed from 32 copies of the lowest tops. DFT tried 2 of the lowest paths, and a lower one may exist. Moves between sites and conformers are taken to be faster than the step. One calculator jumped between all these structures, which is the likely cause of any warning on its trajectory's energy.", "known_errors": ["Against 15 barriers of small molecules on Ru, Rh, Ir and NiAl, derived from measurements (three are those of functionals that match molecular beams, one of them RPBE), the mean absolute error was 0.41 eV (46% of the mean size) in rev-vdW-DF2, 0.50 (55%) in r²SCAN+rVV10, 0.35 (39%) in optB88-vdW and 0.16 (18%) in RPBE. On average rev-vdW-DF2 put the 7 from the gas 0.56 eV (77%) too low, the 5 splittings on the surface 0.29 eV (31%) too low and the 3 recombinations 0.28 eV (22%) too high. In rev-vdW-DF2, 29 differences between them of over 0.2 eV (0.87 on average) were 58% off, and 86% had the right sign. So rev-vdW-DF2 missed our pass mark (0.2 eV and 25%, with differences under 50% off and 85% right in sign). RPBE met it. Trends between faces are barely tested. No measured case had a halogen, a precursor or a large ligand, or was on Mo or a silicide.", "In all 26 whole reactions that were checked against tabulated enthalpies (of metal halides, carbonyls and RuO₄), all four methods put the way from the gaseous precursor to the film too far uphill, by a mean 1.6 to 1.9 eV a molecule (47% to 57% of the mean size). Their spread doesn't show this error, and how it's shared among the steps is unknown.", "A random 162 steps were searched again on PET-MAD alone, about three times as hard and from another seed. In rev-vdW-DF2 its top was over 0.1 eV lower (about 14% of a typical barrier) in 24, and that much higher in 11. Only 10 of the lower ones were converged saddles that lead to the products, and those were at most 0.5 eV lower.", "As a test of the program alone, VASP made r²SCAN+rVV10 single points on the same structures for 1099 steps of smaller fragments without spin. Its barriers differed from our DFT code's by a mean 0.004 eV (0.6% of their mean size), and by at most 0.03."], "outcome": "The top is a saddle that was converged on DFT's forces, with a negative curvature along its mode. DFT relaxations from its two sides gave the structures before and after it. Those could stop at 0.05 eV/Å, so either may be a shelf and no true minimum. The saddle's mode hardly changes the reacting Mo–O distance, so it's mainly another motion, such as a turn, a slide or an approach to the slab.", "top_above_the_reactants_eV": {"rev-vdW-DF2": 0.34, "r²SCAN+rVV10": 0.33, "optB88-vdW": 0.32, "RPBE": 0.35, "range": "0.03 eV, 9% of their mean size (0.02 eV without RPBE)"}, "reaction_energy_eV": {"rev-vdW-DF2": -0.65, "r²SCAN+rVV10": -0.63, "optB88-vdW": -0.65, "RPBE": -0.71, "range": "0.08 eV, 12% of their mean size (0.02 eV without RPBE)", "signs": "agree"}, "rates": {"about": "By transition-state theory, at kT/h over the highest in free energy of the top and the two sides, with no tunnelling, diffusion or count of equivalent paths. Where two fragments meet, a constant is per site, and is to be multiplied by both coverages. The adsorbate's atoms vibrate harmonically on a rigid slab, with imaginary modes and those under 50 cm⁻¹ raised to that, which understates the entropy of what is loosely bound.", "°C": [200, 300, 400], "forward": {"rev-vdW-DF2_zero_point_change_to_the_top_eV": 0.0, "rev-vdW-DF2_prefactor_over_the_top_at_300_°C_per_s": "1.6e+12", "log10_rate_constant_per_s": {"rev-vdW-DF2": [8.6, 9.3, 9.7], "r²SCAN+rVV10": [8.7, 9.3, 9.8], "optB88-vdW": [8.8, 9.4, 9.8], "RPBE": [8.5, 9.1, 9.6], "range": [0.3, 0.3, 0.2], "range_without_RPBE": [0.2, 0.1, 0.1]}}, "backward": {"rev-vdW-DF2_zero_point_change_to_the_top_eV": -0.01, "rev-vdW-DF2_prefactor_over_the_top_at_300_°C_per_s": "2.0e+12", "log10_rate_constant_per_s": {"rev-vdW-DF2": [1.9, 3.7, 5.0], "r²SCAN+rVV10": [2.2, 4.0, 5.2], "optB88-vdW": [2.1, 3.9, 5.1], "RPBE": [1.1, 3.1, 4.5], "range": [1.1, 0.9, 0.7], "range_without_RPBE": [0.3, 0.3, 0.2]}}}, "in_rev-vdW-DF2": {"apart": {"MoO2Br*": "Mo to 4 Mo; Br to 1 Mo; O to 3 Mo (×2)", "MoOBr*": "Mo to 4 Mo; Br to 1 Mo; O to 3 Mo", "O*": "O to 3 Mo"}, "along_the_path": {"before": {"eV_against_the_top_on_the_structures_mesh": 0.0, "parting_Mo1–O4_Å": 2.25, "bonded": "Mo to 4 Mo; Br to 1 Mo; O to 3 Mo (×2)"}, "top": {"eV_against_the_top_on_the_structures_mesh": 0.0, "parting_Mo1–O4_Å": 2.27, "bonded": "Mo to 4 Mo; Br to 1 Mo; O to 3 Mo (×2)"}, "after": {"eV_against_the_top_on_the_structures_mesh": -0.21, "parting_Mo1–O4_Å": 2.95, "bonded": "Mo to 3 Mo; Br to 2 Mo; O to 3 Mo (×2)"}}, "at_the_top": {"bonds_to_the_slab_Å": {"Mo1–Mo(s)": [2.37, 2.47, 2.98, 3.27], "Br2–Mo(s)": [2.7], "O3–Mo(s)": [2.11, 2.14, 2.15], "O4–Mo(s)": [2.06, 2.15, 2.18]}, "own_bonds_Å": {"Mo1–Br2": 2.52, "Mo1–O3": 2.17, "Mo1–O4": 2.27}, "bader_charge_e": -1.98, "bader_charges_e": {"Mo1": 0.74, "Br2": -0.51, "O3": -1.11, "O4": -1.1}, "work_function_eV": {"clean": 4.84, "with_it": 4.56}, "d_band_centre_of_the_bonded_atoms_when_clean_eV": -0.21, "largest_move_of_a_slab_atom_Å": 0.22, "wavenumbers_cm-1": "14 67 114 128 194 231 254 314 361 387 414 442", "structure_Å": "Mo1 0.00 0.00 1.91; Br2 -0.04 -2.35 2.82; O3 -1.20 1.74 1.39; O4 1.44 1.66 1.38; Mo(s) -0.64 -2.35 0.19; Mo(s) -1.64 0.11 0.06; Mo(s) 1.37 0.03 -0.03; Mo(s) 0.20 2.72 0.11; Mo(s) -2.52 2.71 0.06; Mo(s) 2.94 2.61 0.10"}}, "doubts": ["Some of these results are doubtful; see the notes after them."], "notes_on_the_results": {"doubts": ["On a rigid slab the saddle has no imaginary mode, so its lowest one is left out of the rates."]}, "run_times": ["a search for a fragment's poses with the learned potential PET-MAD (68 atoms): 304 s on 16 vCPUs (AMD EPYC).", "a search for a step's saddles with the learned potential PET-MAD (68 atoms): 932 s on 16 vCPUs (AMD EPYC).", "rev-vdW-DF2 search for a saddle and its ends in our DFT code, with the learned potential PET-MAD choosing the steps (68 atoms): 985 s on 16 vCPUs (AMD EPYC).", "rev-vdW-DF2 relaxation of a slab in our DFT code (64 atoms): 29 s on 16 vCPUs (AMD EPYC).", "rev-vdW-DF2 single point on a slab in our DFT code, with a search for lower electronic states, 3 runs (64 to 68 atoms): 19 to 315 s each on 16 vCPUs (AMD EPYC).", "r²SCAN+rVV10 single point on a slab in our DFT code, with a search for lower electronic states, 2 runs (64 to 68 atoms): 123 to 143 s each on 16 vCPUs (AMD EPYC).", "optB88-vdW single point on a slab in our DFT code, with a search for lower electronic states, 2 runs (64 to 68 atoms): 37 to 43 s each on 16 vCPUs (AMD EPYC).", "RPBE single point on a slab in our DFT code, with a search for lower electronic states, 2 runs (64 to 68 atoms): 32 to 36 s each on 16 vCPUs (AMD EPYC).", "searches for saddles and their ends with a learned potential, and not DFT (68 atoms): 13 s on one shared H100.", "rev-vdW-DF2 force constants of an adsorbate by finite differences in our DFT code (68 atoms): 424 s on 16 vCPUs (AMD EPYC)."]}